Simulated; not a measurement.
{"title": "Co-reactant's ligand exchange, on amorphous SiO₂ with 4.1 OH per nm²: first Si(OEt)₄ binds at O–H and loses OEt as EtOH; then the grafted group loses OEt as EtOH to another O–H; and in this step H₂O replaces the grafted group's OEt with OH, releasing EtOH", "sort": "co-reactant's ligand exchange", "process": "Steps of this sort occur in a co-reactant's half-cycle of atomic layer deposition. These molecules and this surface are one of many combinations that were calculated for comparison, and need not be a working process.", "equation": "(O)₂Si(OEt)₂* + H₂O → (O)₂Si(OH)(OEt)* + EtOH", "notation": "A star marks what is bound to the surface. The atoms before a grafted atom count the surface's hydrogens that its ligands have taken, and it may be bonded to more. OEt is ethoxo.", "surface": "amorphous SiO₂ with 4.1 OH per nm², carrying the product of O–H* + Si(OEt)₄ → O–Si(OEt)₃* + EtOH, and then of O–H* + O–Si(OEt)₃* → (O)₂Si(OEt)₂* + EtOH. Its Si atom is bonded to two O of the face's own", "molecules": ["Si(OEt)₄, tetraethoxysilane (TEOS)", "H₂O, water", "EtOH, ethanol"], "series": [{"series": "on amorphous SiO₂ with 4.1 OH per nm²: first SiL₄ binds at O–H and loses L as HL; then the grafted group loses L as HL to another O–H; and in this step H₂O replaces the grafted group's L with OH, releasing HL", "what_changes": "the ligand L", "here": "OEt"}, {"series": "on amorphous SiO₂ with 4.1 OH per nm²: H₂O replaces one OEt of grafted Si(OEt)₄", "what_changes": "the number of ligands lost to the surface before", "here": 2}], "method": {"slab": "The slab was cut from a glass that the learned potential PET-MAD-S 1.6 quenched from the melt, and that r²SCAN+rVV10 relaxed to zero stress. Its lower part is held, and the cut bonds there are capped with H or OH. That potential chose which silanols to condense, and annealed the top, and r²SCAN+rVV10 then chose among several forms. This is one patch of 1.5 nm² of one glass, whose sites differ from each other and from other patches'. It has strained small rings, and hollows about 5 Å deep. The first exchange was kept to silanols with another Si's within 3.2 Å, so that a second is in reach. For this record DFT relaxed all but the 34 held atoms of the slab's 116 (Si₃₀C₄H₂₀O₆₂), in a periodic cell of 12.05 by 12.04 Å at 91° (1.45 nm²) that is 27.5 Å high. Any DFT that went into making the slab beforehand, as for its lattice constants, was done in our DFT code, another plane-wave PAW code.", "dft": "Plane-wave PAW DFT in VASP 6.6.1, with a cutoff of 500 eV, the Γ point alone, Gaussian smearing of 0.01 eV and a dipole correction. Each gas is one molecule in a box, at the same cutoff. The PAW datasets are VASP's C_GW_new, H_GW, O_GW_new and Si, whose projectors are applied in real space on slabs. Structures were converged on r²SCAN+rVV10's own forces, to 0.03 eV/Å unless a doubt says otherwise, by our optimiser, in which a learned potential only chooses the next point. Each energy is then a single point from a fresh start, with its total moment held at a whole number. Where a closed shell on a slab had orbitals that polarise easily, or a narrow gap, a start with opposed moments was tried too, and a triplet if that won, if the gap was narrow or, in r²SCAN+rVV10, if one atom had filled and empty levels close together. A molecule with a small gap was tried at other total moments. Other methods began from r²SCAN+rVV10's moments, and on a slab kept an open shell's total. The lowest state is given, and that search can miss a lower one. The values in HSE06-D3(BJ), rev-vdW-DF2 and RPBE are such single points on r²SCAN+rVV10's structures, and not those methods' own minima or saddles. RPBE has no dispersion term, so can put a state that dispersion binds, as it does a large adsorbed molecule, far too high. Short launches in RPBE start each run, seed its spins, and print the charges of r²SCAN+rVV10's orbitals, which they then hold still. Their energies and forces, of which VASP can warn, aren't used.", "search": "Paths were searched with the potential PET-MAD (PET-MAD-S 1.6, learned from r²SCAN without spin), with D3(BJ) added. From 6 choices of reacting atoms it relaxed 264 poses with the bonds half made, tried to climb from 33 of them to saddles, and drove the bonds from 20 other starts, and found 53 paths, repeats included. The choices were of these sorts: at the grafted Si, with the molecule's hydrogen going straight to the OEt; at the grafted Si, with the molecule's proton passed on by an OH bonded to one Si. A second learned potential made 164 further searches for saddles and relaxed 200 poses of the adsorbed gas. 9 of the lowest paths were then tried in DFT. The record gives one that runs downhill from the gas if there is one, and otherwise the lowest, preferring those without side reactions. Each saddle has a negative curvature in DFT, and was followed down on both sides. A lower path, or another reaction altogether, may exist. Any barrier between the gas and the path's start wasn't searched for in DFT.", "clusters": "A value “on a cluster” is the slab's in HSE06-D3(BJ), plus the named method's less HSE06-D3(BJ)'s on C2H14O6Si2, which is cut from each structure around the reacting atoms, with H on its 6 cut bonds. A gas is its own cluster. Those runs are PySCF's, all-electron and scalar-relativistic (X2C), with density fitting and no counterpoise correction. The functionals are in x2c-TZVPPall with added diffuse functions, and the VV10 and rVV10 terms are evaluated on densities that were converged without them. CCSD(T) is on restricted Hartree–Fock orbitals in x2c-TZVPPall, with a frozen core, and without the empty natural orbitals that MP2 and HSE06 hardly fill. MP2 adds those orbitals and the step to x2c-QZVPPall with diffuse functions, without extrapolating. Whatever the cluster leaves out, such as most of a molecule's binding by dispersion, stays the hybrid's. As a test of the cut, the change from r²SCAN+rVV10 to HSE06-D3(BJ) in the barrier differs by 0.00 eV between cluster and slab, or 0% of that value. In six other cases, ωB97M-V's values on a cluster lay a mean 0.07 eV (6%) from its values on the whole slab in our DFT code, mostly binding more, and 0.19 eV (25%) for one adsorption.", "zero_point_terms": "They are harmonic, from the vibrations of 18 atoms at and around the reacting bonds, with all the others held. Each is for r²SCAN+rVV10's own states, and needn't suit a method whose value is between others. DFT's are from central differences of 0.03 Å, which soften the turning of an X–H, so that a free H₂'s or HF's reads up to about 200i cm⁻¹. "}, "known_errors": ["This sort of step missed our check against measurements. Against 4 measured apparent activation energies, of silanes with silica's OH and of water with Al–CH₃, with zero-point terms added, r²SCAN+rVV10 was off by 0.27 eV on average (31% of their mean size), and too low in 2. On the same structures the error was 0.26 eV (30%) in HSE06-D3(BJ), 0.28 eV (33%) in rev-vdW-DF2, 0.48 eV (56%) in RPBE. Of 5 differences over 0.3 eV between those cases, r²SCAN+rVV10 had the right sign in 3, and was off by 0.45 eV (55%) on average. One reference was measured in supercritical CO₂, and one is our slope through two measured rates. No barrier of a metal precursor, or on a nitride, was checked. As a rough test of energies, one molecule's ligand exchanges in r²SCAN+rVV10 released this share of a whole cycle's measured heat, which includes the film's condensation: 72% for Al₂O₃. These checks, and any counts of repeated searches, are from calculations in our DFT code, another code. On our DFT code's structures for 81 cases, VASP's barriers and energies differed from that code's by a mean 0.016 eV in r²SCAN+rVV10 (1.4% of their mean size), by 0.009 eV or less in HSE06-D3(BJ) and RPBE (under 1%), and by 0.031 eV in rev-vdW-DF2 (3%). In the 38 quickest of 64 cases that were repeated whole, r²SCAN+rVV10's values differed by a median 0.013 eV (1%). But three of those searches ended with another path or site, and had values up to fourfold, or 1.5 eV, apart.", "In 97 random steps of this kind, searched with one potential, a second search with twice the tries found a path more than 0.1 eV lower, or one with no barrier, in 16, where barriers averaged 0.9 eV. Three slower ones hadn't ended, and neither search can find a mechanism that wasn't among its routes.", "In our DFT code, a finer k-mesh moved barriers and reaction energies by under 0.01 eV on average (under 1%), and by 0.17 eV at most.", "Energies are electronic ones, extrapolated to no smearing, with no zero-point, thermal or entropy terms and no spin–orbit coupling. They hold for this slab and coverage, and the slab's size wasn't varied for this case."], "reacting_bonds": {"site_and_mechanism": "at the grafted Si, with the molecule's proton passed on by an OH bonded to one Si", "bonds_to_form": ["Si100–O117", "H118–O92", "H93–O103"], "bonds_to_break": ["O117–H118", "O92–H93", "Si100–O103"]}, "outcome": "Two saddles were found on the path.", "values": [{"quantity": "barrier", "definition": "The energy of saddle 1 less that of the adsorbed complex. It's the path's largest rise from a minimum to a later saddle. The path itself starts 0.27 eV above the latter, and no barrier between those two was calculated.", "eV": {"r²SCAN+rVV10": 1.14, "CCSD(T) on a cluster": 1.45, "HSE06-D3(BJ)": 1.29, "rev-vdW-DF2": 1.14, "RPBE": 1.74, "ωB97M-V on a cluster": 1.38}, "agreement": "The slab's 3 methods with dispersion span 0.15 eV, or 13% of r²SCAN+rVV10's value.", "zero_point_term_to_add_eV": {"r²SCAN+rVV10": -0.09}}, {"quantity": "saddle's energy from the gas", "definition": "The energy of saddle 1 less that of the reactants apart. It's negative where the saddle lies below the gas's level.", "eV": {"r²SCAN+rVV10": 0.63, "CCSD(T) on a cluster": 0.98, "HSE06-D3(BJ)": 0.82, "rev-vdW-DF2": 0.67, "RPBE": 1.56, "ωB97M-V on a cluster": 0.91}, "agreement": "The slab's 3 methods with dispersion agree on the sign, and span 0.19 eV, or 30% of r²SCAN+rVV10's value. RPBE, without dispersion, has the same sign as r²SCAN+rVV10.", "zero_point_term_to_add_eV": {"r²SCAN+rVV10": 0.01}}, {"quantity": "reverse barrier", "definition": "The energy of saddle 1 less that of the path's end. It's the largest such rise on the way back from the path's end.", "eV": {"r²SCAN+rVV10": 1.08, "CCSD(T) on a cluster": 1.37, "HSE06-D3(BJ)": 1.29, "rev-vdW-DF2": 1.1, "RPBE": 1.78, "ωB97M-V on a cluster": 1.31}, "agreement": "The slab's 3 methods with dispersion span 0.21 eV, or 19% of r²SCAN+rVV10's value.", "zero_point_term_to_add_eV": {"r²SCAN+rVV10": -0.08}}, {"quantity": "adsorption energy", "definition": "The energy of the adsorbed complex less that of the reactants apart. It's negative where the gas binds, before it reacts. Only places near the reacting sites were searched.", "eV": {"r²SCAN+rVV10": -0.51, "CCSD(T) on a cluster": -0.46, "HSE06-D3(BJ)": -0.47, "rev-vdW-DF2": -0.47, "RPBE": -0.18, "ωB97M-V on a cluster": -0.47}, "agreement": "The slab's 3 methods with dispersion agree on the sign, and span 0.04 eV, or 8% of r²SCAN+rVV10's value. RPBE, without dispersion, has the same sign as r²SCAN+rVV10.", "zero_point_term_to_add_eV": {"r²SCAN+rVV10": 0.09}}, {"quantity": "reaction energy", "definition": "The energy of the products apart less that of the reactants apart. It's negative where the step releases energy. The surface after was relaxed from this path's end, and may not be in its lowest form.", "eV": {"r²SCAN+rVV10": 0.27, "CCSD(T) on a cluster": 0.3, "HSE06-D3(BJ)": 0.25, "rev-vdW-DF2": 0.26, "RPBE": 0.01, "ωB97M-V on a cluster": 0.28}, "agreement": "The slab's 3 methods with dispersion agree on the sign, and span 0.02 eV, or 7% of r²SCAN+rVV10's value.", "zero_point_term_to_add_eV": {"r²SCAN+rVV10": 0.03}}, {"quantity": "reaction energy to the lowest product found", "definition": "The same equation's energy, to the lowest product of a separate search over sites and conformers, which a learned potential proposed and DFT relaxed. No path to that product was calculated. This case's series take this value. Its route or site, before it relaxed: at the grafted Si, with the molecule's proton passed on by an OH bonded to one Si. In it O97 is bonded to H118 and Si74; Si100 is bonded to O111, O117, O99 and O96; O117 is bonded to H119 and Si100; H118 is bonded to O97.", "eV": {"r²SCAN+rVV10": 0.01, "HSE06-D3(BJ)": 0.01, "rev-vdW-DF2": 0.03, "RPBE": -0.19}, "agreement": "The slab's 3 methods with dispersion agree on the sign, and span 0.02 eV."}, {"quantity": "reaction energy before anything leaves", "definition": "The energy of the path's end less that of the reactants apart.", "eV": {"r²SCAN+rVV10": -0.45, "CCSD(T) on a cluster": -0.38, "HSE06-D3(BJ)": -0.47, "rev-vdW-DF2": -0.44, "RPBE": -0.22, "ωB97M-V on a cluster": -0.41}, "agreement": "The slab's 3 methods with dispersion agree on the sign, and span 0.03 eV, or 7% of r²SCAN+rVV10's value. RPBE, without dispersion, has the same sign as r²SCAN+rVV10.", "zero_point_term_to_add_eV": {"r²SCAN+rVV10": 0.09}}, {"quantity": "desorption energy of what leaves", "definition": "The energy of the products apart less that of the path's end. It includes the surface's relaxation afterwards, and no barrier to it was searched for.", "eV": {"r²SCAN+rVV10": 0.72, "CCSD(T) on a cluster": 0.68, "HSE06-D3(BJ)": 0.72, "rev-vdW-DF2": 0.7, "RPBE": 0.23, "ωB97M-V on a cluster": 0.69}, "agreement": "The slab's 3 methods with dispersion agree on the sign, and span 0.02 eV, or 3% of r²SCAN+rVV10's value. RPBE, without dispersion, has the same sign as r²SCAN+rVV10.", "zero_point_term_to_add_eV": {"r²SCAN+rVV10": -0.06}}], "rate_constants": {"about": "log₁₀ of rates in s⁻¹ over one saddle at one site, by harmonic transition-state theory. Each takes its method's energies, and r²SCAN+rVV10's quantum vibrations of the atoms that the zero-point terms cover, with those under 50 cm⁻¹ raised to that. The spread is that of the methods with dispersion. It isn't the whole error, since tunnelling, other paths, anharmonic motion and the other atoms' entropy are left out. None is given where a barrier is too low for the theory, or from a molecule that the method binds by under 3kT. They haven't been checked against measurements, and aren't rates of growth or etching.", "tables": [{"of": "From the gas over saddle 1. It's for a free site and an ideal gas at 1 Torr, and holds while adsorbed molecules mostly desorb again. None is given where they would mostly fill the site.", "rates": [{"celsius": 100, "log10_per_second": {"r²SCAN+rVV10": -7.2, "CCSD(T) on a cluster": -12.0, "HSE06-D3(BJ)": -9.8, "rev-vdW-DF2": -7.7, "RPBE": -19.8, "ωB97M-V on a cluster": -10.9}, "spread_in_decades": 4.8}, {"celsius": 200, "log10_per_second": {"r²SCAN+rVV10": -5.6, "CCSD(T) on a cluster": -9.3, "HSE06-D3(BJ)": -7.6, "rev-vdW-DF2": -5.9, "RPBE": -15.5, "ωB97M-V on a cluster": -8.5}, "spread_in_decades": 3.7}, {"celsius": 300, "log10_per_second": {"r²SCAN+rVV10": -4.5, "CCSD(T) on a cluster": -7.6, "HSE06-D3(BJ)": -6.2, "rev-vdW-DF2": -4.8, "RPBE": -12.7, "ωB97M-V on a cluster": -7.0}, "spread_in_decades": 3.1}, {"celsius": 400, "log10_per_second": {"r²SCAN+rVV10": -3.7, "CCSD(T) on a cluster": -6.4, "HSE06-D3(BJ)": -5.2, "rev-vdW-DF2": -4.0, "RPBE": -10.7, "ωB97M-V on a cluster": -5.8}, "spread_in_decades": 2.7}]}, {"of": "From the adsorbed complex over saddle 1. The molecule can desorb instead, so this doesn't rank gases by how readily they react.", "rates": [{"celsius": 100, "log10_per_second": {"r²SCAN+rVV10": -3.3, "CCSD(T) on a cluster": -7.5, "HSE06-D3(BJ)": -5.3, "rev-vdW-DF2": -3.3, "RPBE": null, "ωB97M-V on a cluster": -6.5}, "spread_in_decades": 4.2}, {"celsius": 200, "log10_per_second": {"r²SCAN+rVV10": -0.5, "CCSD(T) on a cluster": -3.7, "HSE06-D3(BJ)": -2.1, "rev-vdW-DF2": -0.4, "RPBE": null, "ωB97M-V on a cluster": -3.0}, "spread_in_decades": 3.3}, {"celsius": 300, "log10_per_second": {"r²SCAN+rVV10": 1.4, "CCSD(T) on a cluster": -1.3, "HSE06-D3(BJ)": 0.1, "rev-vdW-DF2": 1.4, "RPBE": null, "ωB97M-V on a cluster": -0.7}, "spread_in_decades": 2.7}, {"celsius": 400, "log10_per_second": {"r²SCAN+rVV10": 2.6, "CCSD(T) on a cluster": 0.3, "HSE06-D3(BJ)": 1.5, "rev-vdW-DF2": 2.7, "RPBE": null, "ωB97M-V on a cluster": 0.9}, "spread_in_decades": 2.4}]}, {"of": "Backwards from the path's end over saddle 1. The molecule can desorb instead, so this doesn't rank gases by how readily they react.", "rates": [{"celsius": 100, "log10_per_second": {"r²SCAN+rVV10": -2.4, "CCSD(T) on a cluster": -6.3, "HSE06-D3(BJ)": -5.3, "rev-vdW-DF2": -2.7, "RPBE": -11.9, "ωB97M-V on a cluster": -5.6}, "spread_in_decades": 3.9}, {"celsius": 200, "log10_per_second": {"r²SCAN+rVV10": 0.3, "CCSD(T) on a cluster": -2.7, "HSE06-D3(BJ)": -1.9, "rev-vdW-DF2": 0.1, "RPBE": -7.2, "ωB97M-V on a cluster": -2.2}, "spread_in_decades": 3.0}, {"celsius": 300, "log10_per_second": {"r²SCAN+rVV10": 2.1, "CCSD(T) on a cluster": -0.4, "HSE06-D3(BJ)": 0.2, "rev-vdW-DF2": 1.9, "RPBE": -4.1, "ωB97M-V on a cluster": 0.0}, "spread_in_decades": 2.5}, {"celsius": 400, "log10_per_second": {"r²SCAN+rVV10": 3.3, "CCSD(T) on a cluster": 1.2, "HSE06-D3(BJ)": 1.7, "rev-vdW-DF2": 3.1, "RPBE": null, "ωB97M-V on a cluster": 1.6}, "spread_in_decades": 2.1}]}]}, "notes": ["HSE06-D3(BJ)'s exact exchange is on VASP's coarser grid (PRECFOCK = Fast). "], "states": {"about": "All of these are r²SCAN+rVV10's, unless a key names another method. An atom's number is its place in the cell, and a bonded neighbour is any atom within about 1.3 times the sum of the covalent radii, which at a saddle can be a mere contact. Energies count from the surface before the step, with any arriving gas far away. An imaginary wavenumber is from DFT's curvature along a direction that the optimiser's model gave, so its size is roughly a lower limit. Stiff vibrations are the harmonic ones above 1300 cm⁻¹, of the atoms around the reacting bonds alone. A slab's gap and edges are those of the whole thin slab at its k-points, surface states and underside included, so they aren't the material's own. Where a molecule has no bound empty level, its LUMO is a state of its box. The dipole is the whole cell's, and is positive where its positive end is on top. Bader's charges are from VASP's smooth valence density, in basins that critic2 found, and in tests lay up to 0.23 e from those of our DFT code (about 6% of Si's, and 10% of H's). ", "in_order": [{"state": "the surface before the step", "is": "a minimum", "lengths_Å": {"H93–O103": 1.96, "O92–H93": 0.97, "Si100–O103": 1.62}, "bonded_neighbours_Å": {"O92": "H93 0.97, Si71 1.61", "H93": "O92 0.97", "Si100": "O111 1.61, O103 1.62, O99 1.63, O96 1.66", "O103": "C102 1.45, Si100 1.62"}, "bader_charges_e": {"O92": -1.5, "H93": 0.7, "Si100": 3.23, "O103": -1.39}, "gap_eV": {"r²SCAN+rVV10": 5.98, "HSE06-D3(BJ)": 7.04}, "band_edges_from_the_vacuum_eV": {"r²SCAN+rVV10": {"highest_filled": -7.51, "lowest_empty": -1.52}, "HSE06-D3(BJ)": {"highest_filled": -8.38, "lowest_empty": -1.34}}, "dipole_e_Å": -0.2}, {"state": "the arriving gas", "is": "a molecule of H₂O", "lengths_Å": {"O117–H118": 0.96}, "stiff_vibrations_per_cm": [1629, 3778, 3882], "bonded_neighbours_Å": {"O117": "H118 0.96, H119 0.96", "H118": "O117 0.96"}, "bader_charges_e": {"O117": -1.25, "H118": 0.62}, "homo_lumo_gap_eV": {"r²SCAN+rVV10": 7.19, "HSE06-D3(BJ)": 7.95}}, {"state": "the adsorbed complex", "is": "a minimum off the path, the lowest that was found with the gas whole, which may lie at another site", "energy_eV": -0.51, "lengths_Å": {"O117–H118": 0.97, "O117–H98": 1.76, "H118–O94": 1.94}, "bonded_neighbours_Å": {"O94": "H95 0.97, Si72 1.62", "H98": "O97 0.98", "O117": "H119 0.96, H118 0.97", "H118": "O117 0.97"}, "bader_charges_e": {"O94": -1.5, "H98": 0.69, "O117": -1.3, "H118": 0.67, "sum over the atoms from the gas": 0.01}, "gap_eV": {"r²SCAN+rVV10": 5.79, "HSE06-D3(BJ)": 6.84}, "dipole_e_Å": -0.26}, {"state": "the path's start", "is": "a minimum", "energy_eV": -0.24, "lengths_Å": {"Si100–O117": 4.1, "H118–O92": 2.11, "H93–O103": 2.05, "O117–H118": 0.97, "O92–H93": 0.97, "Si100–O103": 1.62}}, {"state": "saddle 1", "is": "a saddle", "energy_eV": 0.63, "lengths_Å": {"Si100–O117": 1.8, "H118–O92": 1.34, "H93–O103": 1.23, "O117–H118": 1.1, "O92–H93": 1.19, "Si100–O103": 1.77}, "angles_deg": {"H118–O117–Si100": 119, "O103–Si100–O117": 81, "O117–H118–O92": 156, "H93–O92–H118": 77, "O92–H93–O103": 162, "Si100–O103–H93": 116}, "imaginary_wavenumber_per_cm": 733, "bonded_neighbours_Å": {"O92": "H93 1.19, Si71 1.62", "H93": "O92 1.19, O103 1.23", "Si100": "O111 1.64, O96 1.70, O99 1.71, O103 1.77, O117 1.80", "O103": "H93 1.23, C102 1.45, Si100 1.77", "O117": "H119 0.96, H118 1.10, Si100 1.80", "H118": "O117 1.10"}, "bader_charges_e": {"O92": -1.46, "H93": 0.65, "Si100": 3.24, "O103": -1.33, "O117": -1.44, "H118": 0.68}, "gap_eV": {"r²SCAN+rVV10": 5.47, "HSE06-D3(BJ)": 6.51}, "dipole_e_Å": -0.27}, {"state": "intermediate 1", "is": "a minimum", "energy_eV": 0.18, "lengths_Å": {"Si100–O117": 1.68, "H118–O92": 0.99, "H93–O103": 0.98, "O117–H118": 1.62, "O92–H93": 1.78, "Si100–O103": 1.93}}, {"state": "saddle 2", "is": "a saddle", "energy_eV": 0.38, "lengths_Å": {"Si100–O117": 1.64, "H118–O92": 0.98, "H93–O103": 0.97, "O117–H118": 1.64, "O92–H93": 2.13, "Si100–O103": 2.61}, "angles_deg": {"H118–O117–Si100": 136, "O103–Si100–O117": 70, "O117–H118–O92": 162, "H93–O92–H118": 67, "O92–H93–O103": 134, "Si100–O103–H93": 121}, "bonded_neighbours_Å": {"O92": "H118 0.98, Si71 1.61", "H93": "O103 0.97", "Si100": "O111 1.61, O117 1.64, O99 1.65, O96 1.67", "O103": "H93 0.97, C102 1.43", "O117": "H119 0.96, Si100 1.64", "H118": "O92 0.98"}, "bader_charges_e": {"O92": -1.51, "H93": 0.69, "Si100": 3.23, "O103": -1.26, "O117": -1.44, "H118": 0.71}, "gap_eV": {"r²SCAN+rVV10": 4.93, "HSE06-D3(BJ)": 6.02}, "dipole_e_Å": -0.2}, {"state": "the path's end", "is": "a minimum", "energy_eV": -0.45, "lengths_Å": {"Si100–O117": 1.59, "H118–O92": 0.99, "H93–O103": 0.96, "O117–H118": 3.05, "O92–H93": 3.28, "Si100–O103": 5.51}, "bonded_neighbours_Å": {"O92": "H118 0.99, Si71 1.61", "H93": "O103 0.96", "Si100": "O117 1.59, O111 1.61, O99 1.63, O96 1.67", "O103": "H93 0.96, C102 1.45", "O117": "H119 0.97, Si100 1.59", "H118": "O92 0.99"}, "bader_charges_e": {"O92": -1.5, "H93": 0.65, "Si100": 3.23, "O103": -1.22, "O117": -1.51, "H118": 0.71}, "gap_eV": {"r²SCAN+rVV10": 5.74, "HSE06-D3(BJ)": 6.83}, "dipole_e_Å": -0.29}, {"state": "the surface after the step", "is": "a minimum", "lengths_Å": {"Si100–O117": 1.6, "H118–O92": 0.96, "O117–H118": 3.08}, "stiff_vibrations_per_cm": [3657, 3838], "bonded_neighbours_Å": {"O92": "H118 0.96, Si71 1.63", "Si100": "O117 1.60, O111 1.60, O99 1.64, O96 1.67", "O117": "H119 0.97, Si100 1.60", "H118": "O92 0.96"}, "bader_charges_e": {"O92": -1.44, "Si100": 3.23, "O117": -1.49, "H118": 0.66}, "gap_eV": {"r²SCAN+rVV10": 5.57, "HSE06-D3(BJ)": 6.63}, "band_edges_from_the_vacuum_eV": {"r²SCAN+rVV10": {"highest_filled": -7.55, "lowest_empty": -1.98}, "HSE06-D3(BJ)": {"highest_filled": -8.42, "lowest_empty": -1.79}}, "dipole_e_Å": -0.56}, {"state": "the leaving gas", "is": "a molecule of C₂H₆O", "lengths_Å": {"H93–O103": 0.96}, "bonded_neighbours_Å": {"H93": "O103 0.96", "O103": "H93 0.96, C102 1.43"}, "bader_charges_e": {"H93": 0.61, "O103": -1.18}, "homo_lumo_gap_eV": {"r²SCAN+rVV10": 6.29, "HSE06-D3(BJ)": 6.94}}]}, "structures": {"about": "Positions in Å of the reacting groups and the atoms that hold them, with the vacuum along +z. The slab is periodic in its plane, so two bonded atoms may be printed a cell apart. The minima and saddles are r²SCAN+rVV10's.", "the path's start": "Si71 10.26 0.73 14.49; O92 11.18 0.93 15.81; H93 10.89 1.67 16.36; O96 8.52 5.15 15.66; O99 11.12 5.34 15.83; Si100 9.80 4.90 16.68; C101 9.46 1.39 18.46; C102 9.35 2.88 18.35; O103 9.96 3.34 17.11; H104 10.50 1.06 18.48; H105 8.99 1.07 19.39; H106 8.94 0.89 17.63; H107 8.30 3.19 18.35; H108 9.86 3.38 19.18; O111 9.62 5.74 18.04; O117 13.10 3.11 15.02; H118 12.72 2.26 15.27; H119 12.50 3.75 15.42", "saddle 1": "Si71 10.20 0.74 14.47; O92 11.02 0.98 15.84; H93 10.36 1.72 16.51; O96 9.36 4.42 15.05; O99 11.54 5.50 15.78; Si100 10.48 4.27 16.32; C101 8.78 1.09 18.35; C102 9.16 2.54 18.22; O103 9.87 2.74 16.97; H104 9.67 0.44 18.35; H105 8.26 0.94 19.30; H106 8.12 0.78 17.55; H107 8.28 3.18 18.21; H108 9.82 2.86 19.04; O111 10.06 5.00 17.73; O117 11.87 3.21 15.88; H118 11.70 2.14 15.76; H119 12.50 3.63 15.28", "saddle 2": "Si71 10.23 0.69 14.46; O92 11.13 0.63 15.79; H93 9.77 1.41 17.23; O96 9.31 4.46 15.10; O99 11.49 5.62 15.89; Si100 10.45 4.42 16.31; C101 7.84 0.95 18.69; C102 8.61 2.24 18.59; O103 9.39 2.29 17.39; H104 8.51 0.09 18.70; H105 7.27 0.92 19.62; H106 7.14 0.85 17.86; H107 7.94 3.10 18.54; H108 9.27 2.38 19.46; O111 9.82 4.81 17.74; O117 11.50 3.16 16.23; H118 11.38 1.53 16.10; H119 12.32 3.46 15.81", "the path's end": "Si71 10.28 0.73 14.47; O92 11.19 0.98 15.78; H93 10.33 -1.49 17.76; O96 8.56 5.13 15.65; O99 11.16 5.41 15.84; Si100 9.87 4.80 16.63; C101 8.09 -0.27 18.14; C102 9.47 0.08 18.62; O103 10.51 -0.55 17.82; H104 7.88 -1.34 18.23; H105 7.34 0.28 18.72; H106 7.96 0.01 17.09; H107 9.66 1.15 18.52; H108 9.62 -0.20 19.66; O111 9.63 5.49 18.07; O117 10.04 3.23 16.90; H118 11.02 0.37 16.55; H119 10.62 2.62 16.43"}, "run_times": ["search for the lowest product with the learned potential PET-MAD and D3(BJ), 3 runs (119 to 134 atoms): 909 to 1,273 s each on 16 vCPUs (AMD EPYC).", "first guesses at the step's saddles with the learned potential PET-MAD and D3(BJ), 3 runs (119 to 134 atoms): 391 to 941 s each on 16 vCPUs (AMD EPYC, Intel Xeon).", "relaxations with a learned potential, and not DFT, 4 runs (110 to 125 atoms): 14 to 74 s each on one shared H100.", "checks of the proposed structures with the learned potential PET-MAD and D3(BJ), 4 runs (119 to 134 atoms): 81 to 294 s each on 8 vCPUs (AMD EPYC, Intel Xeon).", "search for the step's paths with the learned potential PET-MAD and D3(BJ) (119 atoms): 6,467 s on 16 vCPUs (Intel Xeon).", "searches for saddles and their ends with a learned potential, and not DFT, 3 runs (119 atoms): 20 to 399 s each on one shared H100.", "single points of a molecule or a capped cluster in HSE06-D3(BJ), ωB97M-V, r²SCAN+rVV10, in a triple-zeta basis, in PySCF, 8 runs (3 to 24 atoms): 15 to 221 s each on 8 vCPUs (AMD EPYC, Intel Xeon).", "CCSD(T) of a molecule or a capped cluster in a triple-zeta basis, with MP2 in a quadruple-zeta one, in PySCF, 6 runs (15 to 24 atoms): 202 to 1,842 s each on 16 vCPUs (AMD EPYC, Intel Xeon).", "CCSD(T) of a molecule or a capped cluster in a triple-zeta basis, with MP2 in a quadruple-zeta one, in PySCF, 2 runs (3 to 9 atoms): 9 to 22 s each on 8 vCPUs (AMD EPYC, Intel Xeon)."]}